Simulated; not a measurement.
{"formula": "K2Cu2PdCl6", "space_group": "C2/m", "property": "refractive index and optical absorption", "method": {"name": "r²SCAN+rVV10 by independent particles, moved to HSE06's gap, without excitons, local fields, phonons or spin–orbit coupling", "program": "dft", "known_error": "In our tests on 54 crystals with direct gaps over 1.2 eV, it missed the refractive index measured below the gap by 3% on average, while Abbe numbers were about a quarter too high, and absorption near the edge was often only half the measured."}, "notes": ["The onsets share the error of HSE06's gap. We have no test on such crystals, and in our tests on nine compounds of Pd, Pt or Ir without moments, none an oxide, fluoride or chloride, HSE06 missed the measured gap by 0.3 eV on average, either way.", "Coordinates of k are in the reciprocal axes of the conventional cell.", "The remaining notes are on the crystal's structure and ground state.", "r²SCAN binds monovalent Cu in halides too weakly against divalent Cu and the metal, by 0.3 to 0.5 eV for each Cu atom in our tests against measurement. So it makes the real CuCl, CuBr and CuI unstable, and halides with less Cu too stable.", "r²SCAN+rVV10 puts Cu's and Ag's filled d levels too high, so such a compound's gap is typically 1 to 2 eV too narrow, and can close."], "caution": "Some of these results are doubtful; see the notes after them.", "values": {"refractive_index_at_long_wavelengths": 2.06, "electronic_permittivity": 4.26, "refractive_index_at_589_nm": 2.97, "refractive_index_at_589_nm_by_polarisation": {"along a": 1.9, "perpendicular to the ab plane": 2.82, "along b": 3.88}, "birefringence_at_long_wavelengths": 0.488, "birefringence_at_589_nm": 1.98, "abbe_number": null, "onset_of_direct_absorption_at_1_per_μm_eV": 1.94, "onset_above_band_gap_eV": 0.13, "onset_of_direct_absorption_at_10_per_μm_eV": 2.14, "direct_absorption_at_589_nm_per_μm": 4.3, "efficiency_of_an_ideal_solar_cell_0.5_μm_thick_by_direct_absorption_percent": 21.9}, "structure": {"cell": {"a": 13.45, "b": 6.787, "c": 5.772, "beta": 100.42}, "sites": [["K", "4i", 0.2113, 0, 0.7031], ["Cu", "4i", 0.4736, 0, 0.2649], ["Pd", "2a", 0, 0, 0], ["Cl", "4i", 0.3086, 0, 0.2306], ["Cl", "8j", 0.0746, 0.2385, 0.2634]], "relaxed_in": "r²SCAN+rVV10", "starting_structure": "a calculated one from the Alexandria database"}, "ground_state": {"method": "r²SCAN+rVV10", "program": "dft", "energy_above_hull_meV_per_atom": 33, "magnetic_order": "none"}, "notes_on_the_results": {"notes": ["Every transition is moved up by 1.15 eV, which makes the least direct gap 1.90 eV, as in HSE06. The band gap in HSE06 is 1.81 eV, and without phonons nothing is absorbed between the two.", "The transition across r²SCAN+rVV10's least direct gap, at the zone-boundary point k = (0.5, 0.5, −0.5), is forbidden or nearly so: its Kane energy 2|p|²/m is under 0.01 eV. No transition at that point up to 3.0 eV higher has a mean Kane energy of 1 eV.", "Some polarisation reaches 1 per μm at 1.91 eV, and at 2.08 eV all of them do, a spread of 0.17 eV. The first polarisation lies at 21° from c and the last perpendicular to the bc plane, 70° apart.", "Up to 9 eV, the mean ε₂, smoothed by 0.1 eV, has 5 peaks, of which the lowest in energy and the most prominent are 5.8 at 2.3 eV, 2.7 at 4.8 eV, 3.0 at 6.7 eV and 2.6 at 7.9 eV.", "Light of 589 nm lies above the direct gap, so the index there is the real part of a complex one, which we haven't tested and which can change fast with the wavelength. The mean index doesn't rise from 656 nm to 486, where it is 2.49 and 1.83, so it has no Abbe number.", "Sunlight (AM1.5G) offers 19.4 mA/cm² above the band gap of 1.81 eV, of which a film 500 nm thick on a mirror, with no reflection at its front, absorbs 15.8 by direct transitions. With only the radiative loss of a perfect absorber with that gap, a film's efficiency would be 21.9%. That is as uncertain as the absorption near the edge.", "The shift exceeds the gap that it corrects, so the strength of the absorption near the edge is uncertain."]}, "run_times": {"this_property": ["HSE06 single point with band energies (11 atoms, 60 k-points, bands at 4 k-points): 28 s on 16 vCPUs (Intel Xeon).", "r²SCAN+rVV10 single point with independent-particle optics (11 atoms, 120 k-points, 60-point k-mesh for the optics, 112 bands, k·p interpolation between the k-points): 87 s on 4 vCPUs (Intel Xeon).", "r²SCAN+rVV10 single point with independent-particle optics (11 atoms, 120 k-points, 1 k-point for the optics, 22 empty bands): 68 s on 4 vCPUs (Intel Xeon).", "Together these used 18 vCPU-minutes."]}}